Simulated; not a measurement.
{"formula": "MnRh4Zn2Sn", "space_group": "P4/mmm", "property": "electric field gradients and quadrupole couplings", "method": {"name": "r²SCAN", "program": "dft", "known_error": "In our tests on 74 crystals, none a known magnet or with a U, 83 quadrupole couplings lay typically 10% from the measured ones, but small ones can be far off, and in four salts with nearly degenerate d orbitals Fe's Mössbauer splittings were mostly 1.6 to 3 times too large."}, "notes": ["The gradients are for atoms at rest. Vzz is the tensor's principal value of largest size. A coupling is the size of eQVzz/h, for the isotope's tabulated quadrupole moment Q (Stone, IAEA, INDC(NDS)-0833, 2021). A site's number counts its element's sites in the structure's order.", "Spin–orbit coupling is left out, which can move the gradients at and beside Sn. In our tests it moved some heavy elements' by next to nothing, and Bi's in Bi₂Se₃ by over half.", "The remaining notes are on the crystal's structure and ground state.", "r²SCAN can give a metal moments that are too large, or that the real one lacks, and can choose the wrong order."], "caution": "Some of these results are doubtful; see the notes after them.", "values": {"sites": {"Mn": {"Vzz_1e21_V_per_m2": -0.11, "asymmetry": 0.65, "Vzz_axis": "at right angles to c", "isotope": "55Mn", "quadrupole_coupling_size_MHz": 0.908, "highest_NQR_line_MHz": 0.255}, "Rh": {"Vzz_1e21_V_per_m2": 1.51, "asymmetry": 0.44}, "Zn1": {"Vzz_1e21_V_per_m2": -1.88, "asymmetry": 0.05, "isotope": "67Zn", "quadrupole_coupling_size_MHz": 5.55, "highest_NQR_line_MHz": 1.66}, "Zn2": {"Vzz_1e21_V_per_m2": 1.94, "asymmetry": 0.05, "isotope": "67Zn", "quadrupole_coupling_size_MHz": 5.72, "highest_NQR_line_MHz": 1.72}, "Sn": {"Vzz_1e21_V_per_m2": 0.98, "asymmetry": 0.66}}}, "structure": {"cell": {"a": 4.322, "c": 6.109}, "sites": [["Mn", "1a", 0, 0, 0], ["Rh", "4i", 0, 0.5, 0.2462], ["Zn", "1b", 0, 0, 0.5], ["Zn", "1c", 0.5, 0.5, 0], ["Sn", "1d", 0.5, 0.5, 0.5]], "relaxed_in": "r²SCAN", "starting_structure": "a calculated one from the Open Quantum Materials Database"}, "ground_state": {"method": "r²SCAN", "program": "dft", "energy_above_hull_meV_per_atom": 9, "magnetic_order": "antiferromagnetic"}, "notes_on_the_results": {"notes": ["At Mn, a coarser mesh of k-points changes the gradient by 28%.", "By Löwdin's projections, Mn's d orbitals hold 5.47 electrons, and dxy + dx²−y² − (dxz + dyz)/2 − dz² is 0.00, with z along the axis of Vzz. These counts move charge from anions to cations, so they compare only between sites with like neighbours, and to about 0.03 electron. A positive imbalance makes Vzz more positive, but uneven p orbitals, which aren't counted, often outweigh it.", "At Rh, Zn1, Zn2 and Sn, a coarser mesh of k-points may change the gradient by up to a quarter, or by 0.04 × 10²¹ V/m² where it is small.", "The gradients are those of the magnetic state, whose order, uneven filling of the orbitals or slight distortion can give a site a gradient or an asymmetry that the structure's symmetry forbids. Where it makes a site's atoms differ, the largest is given. Vzz runs from +1.41 to +1.51 at Rh. An NQR line leaves out the hyperfine field of that order, which would split it."]}, "run_times": {"this_property": ["r²SCAN single point with electric field gradients, 2 runs (16 atoms, spin-polarised): 34 s (384 k-points) and 58 s (864 k-points) on 16 vCPUs (AMD EPYC).", "r²SCAN single point (16 atoms, 384 k-points, spin-polarised): 37 s on 16 vCPUs (AMD EPYC).", "Together these used 34 vCPU-minutes."]}}